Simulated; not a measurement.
{"formula": "Mn2VO9", "space_group": "P2_1", "property": "electronic permittivity and Born charges", "method": {"name": "HSE06 perturbation theory, with the ions held, on the structure from r²SCAN+U+rVV10 (U = 1.7 eV on Mn and 1 eV on V), in its magnetic order", "program": "dft", "known_error": "In our tests of HSE06 on 15 magnetic insulators, beside four in which it gave no value or didn't finish, the electronic permittivity was typically 6% from the measured one, and no crystal's mean error was much over 10%, except in two compounds of Eu, whose values were 20 and 51% too high, but no tested crystal was made of layers or chains."}, "notes": ["The indices and the reflectance, at normal incidence, hold well below the gap and above the vibrations, and the polarisability is by Clausius and Mossotti's relation. A single permittivity is a mean over directions, and the single index and the reflectance follow from the mean electronic permittivity. The principal indices are listed lowest first, and the birefringence is their spread.", "Tensors have x along a and y in the plane of a and b, and a Born tensor is that of the atom at its site's listed position, with a row for each direction of the field. An element's sites are numbered in the structure's order.", "The structure's stability wasn't tested in HSE06.", "The remaining notes are on the crystal's structure and ground state.", "In our tests on oxides, the gap in r²SCAN with a U missed measured ones by 0.5 eV on average, and was about as often too wide as too narrow.", "r²SCAN+U+rVV10 can choose the wrong magnetic order, or give one to a crystal that really has none.", "With a U, an order of the d orbitals can distort a crystal far more than it really does."], "caution": "Some of these results are doubtful; see the notes after them.", "structure": {"cell": {"a": 5.194, "b": 8.886, "c": 7.492, "beta": 109.95}, "sites": [["Mn", "2a", 0.0064, 0, 0.4797], ["Mn", "2a", 0.2721, 0.1694, 0.0672], ["V", "2a", 0.3717, 0.5878, 0.2349], ["O", "2a", 0.0329, 0.6626, 0.6038], ["O", "2a", 0.0634, 0.6218, 0.0304], ["O", "2a", 0.1084, 0.3826, 0.6831], ["O", "2a", 0.1464, 0.4839, 0.3619], ["O", "2a", 0.3048, 0.3461, 0.0898], ["O", "2a", 0.3338, 0.9666, 0.5862], ["O", "2a", 0.4022, 0.1071, 0.9018], ["O", "2a", 0.4026, 0.0767, 0.2533], ["O", "2a", 0.4153, 0.7387, 0.3489]], "relaxed_in": "r²SCAN+U+rVV10 (U = 1.7 eV on Mn and 1 eV on V)", "starting_structure": "a guess, made by putting other elements into another crystal's structure, and relaxing or resizing it with learned potentials"}, "values": {"electronic_permittivity": 4.61, "refractive_index": 2.15, "principal_refractive_indices": [1.914, 2.137, 2.365], "birefringence": 0.452, "reflectance_below_the_gap": 0.133, "electronic_polarisability_Å3_per_formula_unit": 21.2, "electronic_permittivity_tensor": [[5.59, 0, -0.01], [0, 3.66, 0], [-0.01, 0, 4.57]], "born_charges_e": [{"site": "Mn1", "mean": 3.43, "tensor": [[4.32, -0.21, -0.38], [0.05, 2.59, 0.2], [0.11, -0.39, 3.36]]}, {"site": "Mn2", "mean": 3.78, "tensor": [[4.76, -0.15, -0.51], [0.26, 2.96, 0.26], [0.24, 0.6, 3.62]]}, {"site": "V", "mean": 6.62, "tensor": [[9.6, -0.57, 1.39], [0.2, 3.98, -0.01], [-0.91, -0.3, 6.28]]}, {"site": "O1", "mean": -0.68, "tensor": [[-0.19, -0.02, 0.01], [-0.01, -1.33, -0.48], [-0.01, -0.99, -0.53]]}, {"site": "O2", "mean": -2.57, "tensor": [[-4.49, 0.99, -3.33], [0.81, -0.77, 0.68], [-1.59, 0.68, -2.46]]}, {"site": "O3", "mean": -0.8, "tensor": [[-0.23, 0.06, -0.1], [0.13, -1.03, 0.86], [-0.21, 0.99, -1.15]]}, {"site": "O4", "mean": -2.03, "tensor": [[-3.59, -0.49, 2.18], [-0.43, -0.62, 0.17], [1.92, 0.34, -1.89]]}, {"site": "O5", "mean": -1.25, "tensor": [[-0.52, 0, -0.02], [-0.15, -2.64, -0.51], [-0.01, -0.89, -0.58]]}, {"site": "O6", "mean": -1.89, "tensor": [[-3.54, -0.36, -1.95], [-0.24, -0.55, -0.12], [-1.41, -0.33, -1.58]]}, {"site": "O7", "mean": -2.73, "tensor": [[-5.01, 0.76, 2.77], [0.77, -0.84, -0.68], [1.96, -0.63, -2.35]]}, {"site": "O8", "mean": -0.81, "tensor": [[-0.43, 0.08, -0.03], [0.08, -0.46, 0.65], [-0.23, 0.77, -1.54]]}, {"site": "O9", "mean": -1.06, "tensor": [[-0.69, 0.15, -0.02], [0.04, -1.31, -0.56], [0.15, -0.85, -1.18]]}]}, "ground_state": {"method": "r²SCAN+U+rVV10", "program": "dft", "energy_above_hull_meV_per_atom": 409, "magnetic_order": "antiferromagnetic"}, "notes_on_the_results": {"notes": ["Light that passes straight through the layers has indices of 1.914 and 2.365, which differ by 0.452.", "Where the gap without exact exchange is narrow or closed, as it is here, HSE06's electronic permittivity can be far off.", "The remaining notes are on the crystal's structure and ground state.", "The crystal's relaxation began in space group Cmc2_1 with 24 atoms in the primitive cell, and didn't keep that symmetry."]}, "run_times": {"this_property": ["HSE06 single point (48 atoms, 16 k-points, spin-polarised): 35 min on 16 vCPUs (AMD EPYC).", "HSE06 DFPT permittivity and Born charges with their ground state (48 atoms, 16 k-points, further k-points of its own for the field's response, spin-polarised): 48 min on 32 vCPUs (Intel Xeon).", "Together these used 35 vCPU-hours."]}}